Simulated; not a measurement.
{"formula": "Sc2Ru3Ga5", "space_group": "C2/c", "property": "Mössbauer parameters", "of": {"nucleus": "99Ru"}, "method": {"name": "r²SCAN", "program": "dft", "known_error": "In our tests its isomer shifts missed 11 measured ones by 0.06 mm/s on average, of a range of 1.9."}, "notes": ["The parameters are for atoms at rest. Velocities are for the γ ray of 89.4 keV. The coupling is eQVzz, for the excited level's tabulated quadrupole moment Q of +231 mb (Stone, IAEA, INDC(NDS)-0833, 2021). A site's number counts its element's sites in the structure's order.", "The isomer shift is against Ru metal, from the density at the nucleus by a straight line that is fitted to the measured shifts of 11 sites. Four of those are complex ions, which we calculated in salts of our own choice. We haven't compared this nucleus's calculated couplings with measured ones."], "values": {"sites": {"Ru1": {"isomer_shift_mm_per_s": -0.56, "quadrupole_coupling_mm_per_s": -0.51, "Vzz_1e21_V_per_m2": -6.59, "asymmetry": 0.5, "Vzz_axis": "at 56° to its shortest bond (to Ga)"}, "Ru2": {"isomer_shift_mm_per_s": -0.36, "quadrupole_coupling_mm_per_s": 0.27, "Vzz_1e21_V_per_m2": 3.46, "asymmetry": 0.49, "Vzz_axis": "at 52° to its shortest bond (to Ga)"}}, "mean_isomer_shift_mm_per_s": -0.43}, "structure": {"cell": {"a": 10.291, "b": 11.308, "c": 5.651, "beta": 103.7}, "sites": [["Sc", "8f", 0.1128, 0.211, 0.0991], ["Ru", "4e", 0, 0.4695, 0.25], ["Ru", "8f", 0.1718, 0.1327, 0.569], ["Ga", "4e", 0, 0.994, 0.25], ["Ga", "8f", 0.1164, 0.3405, 0.607], ["Ga", "8f", 0.2027, 0.4499, 0.0442]], "relaxed_in": "r²SCAN", "starting_structure": "a calculated one from the Alexandria database"}, "ground_state": {"method": "r²SCAN", "program": "dft", "energy_above_hull_meV_per_atom": 72, "magnetic_order": "none"}, "notes_on_the_results": {"notes": ["By Löwdin's projections, Ru1's d orbitals hold 7.51 electrons, and dxy + dx²−y² − (dxz + dyz)/2 − dz² is +0.08, with z along the axis of Vzz; Ru2's d orbitals hold 7.55 electrons, and dxy + dx²−y² − (dxz + dyz)/2 − dz² is +0.02, with z along the axis of Vzz. These counts move charge from anions to cations, so they compare only between sites with like neighbours, and to about 0.03 electron. A positive imbalance makes Vzz more positive, but uneven p orbitals, which aren't counted, often outweigh it."]}, "run_times": {"this_property": ["r²SCAN single point with electric field gradients, 2 runs (20 atoms): 45 s (324 k-points) and 80 s (726 k-points) on 16 vCPUs (Intel Xeon).", "r²SCAN single point (20 atoms, 324 k-points): 68 s on 16 vCPUs (Intel Xeon).", "Together these used 51 vCPU-minutes."]}}